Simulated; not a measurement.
{"formula": "Ca2YGa6", "space_group": "P6/mmm", "property": "relaxed structure and formation energy", "method": {"name": "r²SCAN", "program": "dft", "known_error": "On alloys and other crystals with few anions or none in our tests, it missed measured formation enthalpies by 0.05 eV per atom and volumes by 1.5% on average. Its competing phases and elements may have used any of our builds. Put on one zero, their energies agreed within 0.13 meV per atom in nine of ten, but about one magnetic run in fifty ended in another state."}, "notes": ["A learned potential took the relaxation's first steps, and DFT finished it. No distortion of lower symmetry was looked for, except any that an order of spins or orbitals brings, so the crystal may be unstable against one.", "The hull is built from a list of measured and predicted phases of these elements, in the same method. Most of those were relaxed by a learned potential and then loosely by DFT, which in a few left the potential's cell as it was.", "In our tests the cohesive energies of 22 transition metals missed by 0.4 eV per atom on average, and a compound carries its elements' errors in proportion.", "The states at the Fermi level are averaged over about 0.1 eV.", "The formation energy is relative to fcc Ca, hcp Y (ferromagnetic in r²SCAN, unlike the real metal; the moments lower that metal by about 40 meV per Y atom) and α-Ga.", "Our list of phases has no other structure of this formula, so none was compared."], "structure": {"cell": {"a": 7.297, "c": 4.311}, "sites": [["Ca", "2c", "1/3", "2/3", 0], ["Y", "1a", 0, 0, 0], ["Ga", "6k", 0.3314, 0, 0.5]], "relaxed_in": "r²SCAN", "before_relaxation": {"source": "a calculated one from the Alexandria database", "space_group": "P6/mmm", "cell": {"a": 7.422, "c": 4.208}, "sites": [["Ca", "2c", "1/3", "2/3", 0], ["Y", "1a", 0, 0, 0], ["Ga", "6k", 0.3318, 0, 0.5]]}}, "values": {"formation_energy_eV_per_atom": -0.636, "energy_above_hull_meV_per_atom": 23, "cohesive_energy_eV_per_atom": 3.45, "band_gap_eV": 0.0, "states_at_fermi_level_per_eV_per_atom": 0.32, "unenhanced_sommerfeld_coefficient_mJ_per_K2_per_mol_of_atoms": 0.76, "density_g_per_cm3": 4.91, "volume_Å3_per_atom": 22.09, "magnetic_order": "none", "dimensions_of_bonding": 3, "is_polar": false, "nearest_neighbours_Å": {"Ga–Ga": 2.42, "Y–Ga": 3.24, "Ca–Ga": 3.26}, "neighbours": {"Ca": "12 Ga at 3.26 Å", "Y": "12 Ga at 3.24 Å", "Ga": "3 Ga (2 at 2.42 and 1 at 2.46 Å), 2 Y at 3.24 Å and 4 Ca at 3.26 Å"}, "lowest_mixture_of_other_formulas": [{"formula": "CaGa2", "space_group": "P6_3/mmc", "share_of_atoms": 0.667, "formation_energy_eV_per_atom": -0.601, "structure_is_from": "the Materials Project"}, {"formula": "YGa2", "space_group": "P6/mmm", "share_of_atoms": 0.333, "formation_energy_eV_per_atom": -0.773, "structure_is_from": "the Materials Project"}], "energy_above_that_mixture_meV_per_atom": 23}, "notes_on_the_results": {"notes": ["No moments survive from a start with parallel spins."]}, "run_times": {"relaxation_and_ground_state": ["The learned potential PET-MAD, first guess at the structure, which DFT may not use (9 atoms): 16 s on 4 vCPUs (AMD EPYC).", "r²SCAN single point, 4 runs (9 atoms): from 9 s (200 k-points, light settings) to 15 s (588 k-points) on 4 vCPUs (AMD EPYC), summing to 51 s.", "r²SCAN relaxation (9 atoms, 225 k-points, 5 steps): 19 s on 4 vCPUs (Intel Xeon).", "r²SCAN relaxation (9 atoms, 588 k-points, 4 steps): 11 s on 16 vCPUs (AMD EPYC).", "r²SCAN single point with band energies (9 atoms, 324 k-points, bands at 116 k-points): 7 s on 16 vCPUs (AMD EPYC).", "Together these used 11 vCPU-minutes."]}}